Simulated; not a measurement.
{"formula": "Hf3Ni12Zn", "space_group": "P4/mmm", "property": "magnetic ground state among collinear orders", "method": {"name": "r²SCAN", "program": "dft", "known_error": "On metals of V to Ni other than oxides and halides in our tests, it told rightly whether a magnet has a net moment or is an antiferromagnet in 82 of 96, made strong magnets' net moments 14% too large on average, and gave moments to 13 of 22 that have no magnetic order. Its competing phases and elements may have used any of our builds. Put on one zero, their energies agreed within 0.13 meV per atom in nine of ten, but about one magnetic run in fifty ended in another state."}, "notes": ["The moments are spins alone, and a site's is that within a sphere whose radius is about 0.4 of its atom's shortest bond.", "A label such as Ni2 counts that element's sites, in the structure's order.", "The values with spin–orbit coupling rest on a further run, with no atom moved and the spins started along c. All the others leave it out.", "Moments that are too large can reverse the polarisation's sign, as they do in iron.", "In our tests r²SCAN made most magnetic metals' net moments too large, a few by over half. A weak moment can be several times too large, and even a large one may not be real."], "caution": "Some of these results are doubtful; see the notes after them.", "structure": {"cell": {"a": 3.673, "c": 14.464}, "sites": [["Hf", "1a", 0, 0, 0], ["Hf", "2g", 0, 0, 0.2585], ["Ni", "1c", 0.5, 0.5, 0], ["Ni", "1d", 0.5, 0.5, 0.5], ["Ni", "2h", 0.5, 0.5, 0.2549], ["Ni", "4i", 0, 0.5, 0.1278], ["Ni", "4i", 0, 0.5, 0.3848], ["Zn", "1b", 0, 0, 0.5]], "relaxed_in": "r²SCAN", "starting_structure": "a calculated one from the Alexandria database"}, "values": {"magnetic_order": "ferromagnetic", "kind_of_order_is_decided_in_this_method": false, "net_moment_μB_per_formula_unit": 1.12, "magnetisation_T": 0.067, "site_moments_μB": {"Ni2": 0.55, "Ni5": 0.23}, "spin_polarisation_at_fermi_level_percent": -60, "with_spin_orbit": {"sizes_of_spin_moments_μB": {"Ni": {"from": 0.0, "to": 0.56}}, "net_spin_moment_μB_per_formula_unit": 1.18}, "without_it_on_the_same_k_points": {"sizes_of_spin_moments_μB": {"Ni": {"from": 0.0, "to": 0.56}}, "net_spin_moment_μB_per_formula_unit": 1.16}, "list_of_orders": [{"order": "spins opposed in none of the Ni2–Ni2 pairs at 3.67 Å and all of the Ni5–Ni5 pairs at 11.13 Å", "energy_meV_per_magnetic_atom": -0.4}, {"order": "parallel spins", "energy_meV_per_magnetic_atom": 0}, {"order": "spins opposed in half of the Ni2–Ni2 pairs at 3.67 Å (0.4 μB on only 1/5 of the Ni)", "energy_meV_per_magnetic_atom": 88}]}, "ground_state": {"method": "r²SCAN", "program": "dft", "energy_above_hull_meV_per_atom": 17}, "notes_on_the_results": {"notes": ["By their coarse meshes of k-points, the list's energies can be several meV off.", "The polarisation is averaged over about 0.1 eV, and is negative since it favours the minority spin.", "The magnetic order is undecided, since the lowest states are too close to rank with confidence. One of them has opposed spins and no net moment, and the values are for another.", "This is the lowest state found from 16 collinear starts. The list's distances and energies, per magnetic atom, are from rougher runs with fewer k-points, on the structure relaxed from parallel spins. With the full k-points, and relaxed only where that promised a gain, the best other state lies 0.1 meV per magnetic atom higher. The list leaves out further states, from +103 up. The atoms that count as magnetic here are 1/12 of the Ni."]}}